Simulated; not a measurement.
{"formula": "CaPuTe2", "space_group": "P-3m1", "property": "Bader charges", "method": {"name": "r²SCAN+rVV10, with Bader's analysis of the density", "program": "our DFT code", "known_error": "In our tests on over 100 crystals, our DFT code's and VASP's mean charges of an element differed by 0.01 e in the median, and by about 0.3 e at most, in perchlorates, where our DFT code's match a calculation with all the electrons."}, "notes": ["Sites are numbered by element in the order of the structure's list, and are given only where an element's atoms differ by 0.05 e or more.", "A Bader charge is not an oxidation state: in a salt it's usually smaller, and in an alloy it also counts how the atoms share the space.", "Our own script averages the atoms' charges, and gives any maximum of the density on a bond between two like atoms of a non-metal or metalloid to those atoms.", "Electrons between the atoms, as in an electride, count as an atom's unless the density has a maximum there.", "The values leave out spin–orbit coupling.", "The remaining notes are on the crystal's structure and ground state.", "A partly filled 5f shell has several states in r²SCAN, and a calculation can end in one that is up to 0.1 eV per atom above the lowest, with another gap and another ranking of the magnetic orders. In our tests, r²SCAN's volumes for metals with moments on plutonium ran from 6% too small to 10% too large.", "The ground state's moments on plutonium are the spins alone, without the orbital moments that spin–orbit coupling brings. The real moments on plutonium, and their order, may be quite different, and in many such metals they vanish.", "DFT can miss strong correlation in the 5f bands of plutonium, so the real states at the Fermi level may be quite different.", "r²SCAN+rVV10 can give a metal moments that are too large, or that the real one lacks, and can choose the wrong order."], "caution": "The crystal's structure or ground state is in some doubt; see the notes after the results.", "structure": {"cell": {"a": 4.463, "c": 22.053}, "sites": [["Ca", "1a", 0, 0, 0], ["Ca", "2d", "1/3", "2/3", 0.1662], ["Pu", "1b", 0, 0, 0.5], ["Pu", "2d", "1/3", "2/3", 0.6653], ["Te", "2c", 0, 0, 0.2494], ["Te", "2d", "1/3", "2/3", 0.4172], ["Te", "2d", "1/3", "2/3", 0.9166]], "relaxed_in": "r²SCAN+rVV10", "starting_structure": "a calculated one from the Alexandria database"}, "values": {"mean_charges_e": {"Ca": 1.47, "Pu": 1.34, "Te": -1.4}, "charges_of_unlike_sites_e": {"Te1": -1.39, "Te2": -1.34, "Te3": -1.48}, "mean_basin_volumes_Å3": {"Ca": 14.7, "Pu": 24.2, "Te": 44.0}}, "ground_state": {"method": "r²SCAN+rVV10", "program": "our DFT code", "energy_above_hull_meV_per_atom": 0, "magnetic_order": "ferromagnetic", "kind_of_order_is_decided_in_this_method": false}, "notes_on_the_results": {"notes": ["The remaining notes are on the crystal's structure and ground state.", "The magnetic order is undecided, since the lowest states are too close to rank with confidence.", "Spin–orbit coupling takes the ground state's density of states at the Fermi level from 0.32 to 0.45 per eV per atom."]}, "run_times": {"this_property": ["Our DFT code, r²SCAN+rVV10 single point with Bader charges (12 atoms, 288 k-points, spin-polarised): 1.9 min on 16 vCPUs (Intel Xeon)."]}}